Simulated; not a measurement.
{"formula": "NiCu4Au", "space_group": "C2/m", "property": "Bader charges", "method": {"name": "r²SCAN, with Bader's analysis of the density", "program": "our DFT code", "known_error": "In our tests on over 100 crystals, our DFT code's and VASP's mean charges of an element differed by 0.01 e in the median, and by about 0.3 e at most, in perchlorates, where our DFT code's match a calculation with all the electrons."}, "notes": ["A Bader charge is not an oxidation state: in a salt it's usually smaller, and in an alloy it also counts how the atoms share the space.", "Our own script averages the atoms' charges, and gives any maximum of the density on a bond between two like atoms of a non-metal or metalloid to those atoms.", "Electrons between the atoms, as in an electride, count as an atom's unless the density has a maximum there.", "The values leave out spin–orbit coupling."], "structure": {"cell": {"a": 8.154, "b": 3.617, "c": 5.27, "beta": 107.96}, "sites": [["Ni", "2a", 0, 0, 0], ["Cu", "4i", 0.3283, 0, 0.1536], ["Cu", "4i", 0.3362, 0, 0.6844], ["Au", "2c", 0, 0, 0.5]], "relaxed_in": "r²SCAN", "starting_structure": "a calculated one from the Alexandria database"}, "values": {"mean_charges_e": {"Ni": 0.02, "Cu": 0.14, "Au": -0.57}, "mean_basin_volumes_Å3": {"Ni": 11.4, "Cu": 11.2, "Au": 17.7}}, "ground_state": {"method": "r²SCAN", "program": "our DFT code", "energy_above_hull_meV_per_atom": 40, "magnetic_order": "none"}, "run_times": {"this_property": ["Our DFT code, r²SCAN single point with Bader charges (6 atoms, 1,280 k-points): 53 s on 4 vCPUs (AMD EPYC)."]}}